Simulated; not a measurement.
{"formula": "NaPb2SbBr8", "space_group": "P2/m", "property": "refractive index and optical absorption", "method": {"name": "r²SCAN+rVV10 by independent particles, moved to HSE06's gap, without excitons, local fields, phonons or spin–orbit coupling", "program": "dft", "known_error": "In our tests on 54 crystals with direct gaps over 1.2 eV, it missed the refractive index measured below the gap by 3% on average, while Abbe numbers were about a quarter too high, and absorption near the edge was often only half the measured."}, "notes": ["If p, d or f levels of Pb and Sb form a band edge, spin–orbit coupling mixes them, which can shrink the spread between polarisations.", "The onsets share the error of HSE06's gap. In our tests on ten halides of Tl or Pb, HSE06 without spin–orbit coupling missed the measured gap by 0.3 eV on average, either way.", "In our tests on five halides of Tl or Pb, HSE06's gap with the coupling was 0.4 to 1.0 eV narrower than the measured one.", "Coordinates of k are in the reciprocal axes of the conventional cell.", "The remaining notes are on the crystal's structure and ground state.", "Without spin–orbit coupling, the gap in r²SCAN+rVV10 of a halide of Tl or Pb is typically about 10% too narrow.", "With spin–orbit coupling a gap in r²SCAN+rVV10 is usually too narrow, so it needn't be nearer the real one than the gap without."], "caution": "Some of these results are doubtful; see the notes after them.", "structure": {"cell": {"a": 6.67, "b": 8.656, "c": 7.044, "beta": 90.5}, "sites": [["Na", "1a", 0, 0, 0], ["Pb", "2l", 0.5, 0.2454, 0.5], ["Sb", "1b", 0, 0.5, 0], ["Br", "2m", 0.2488, 0, 0.6555], ["Br", "2n", 0.2252, 0.5, 0.6649], ["Br", "4o", 0.2437, 0.261, 0.1424]], "relaxed_in": "r²SCAN+rVV10", "starting_structure": "a calculated one from the Alexandria database"}, "values": {"refractive_index_at_long_wavelengths": 2.24, "electronic_permittivity": 5.0, "refractive_index_at_589_nm": 2.41, "refractive_index_at_589_nm_by_polarisation": {"along b": 2.37, "nearly perpendicular to the ab plane": 2.43, "at 7° from a": 2.44}, "birefringence_at_long_wavelengths": 0.024, "birefringence_at_589_nm": 0.064, "abbe_number": 7.8, "onset_of_direct_absorption_at_1_per_μm_eV": 3.03, "onset_above_band_gap_eV": 0.36, "onset_of_direct_absorption_at_10_per_μm_eV": 3.12, "direct_absorption_at_589_nm_per_μm": 0, "efficiency_of_an_ideal_solar_cell_0.5_μm_thick_by_direct_absorption_percent": 3.6}, "ground_state": {"method": "r²SCAN+rVV10", "program": "dft", "energy_above_hull_meV_per_atom": 44, "magnetic_order": "none"}, "notes_on_the_results": {"notes": ["Every transition is moved up by 0.38 eV, which makes the least direct gap 3.03 eV, as in HSE06. The band gap in HSE06 is 2.68 eV, and without phonons nothing is absorbed between the two.", "The transition across r²SCAN+rVV10's least direct gap, at a point near k = (0.1, 0.48, −0.16), is allowed: its Kane energy 2|p|²/m is 1.64 eV, as a mean over polarisations.", "Some polarisation reaches 1 per μm at 3.03 eV, and at 3.13 eV all of them do, a spread of 0.10 eV. The first polarisation lies at 28° from a and the last along b, 90° apart.", "Up to 10 eV, the mean ε₂, smoothed by 0.1 eV, has peaks of 4.8 at 3.6 eV and 7.2 at 5.4 eV.", "Sunlight (AM1.5G) offers 4.2 mA/cm² above the band gap of 2.68 eV, of which a film 500 nm thick on a mirror, with no reflection at its front, absorbs 1.7 by direct transitions. With only the radiative loss of a perfect absorber with that gap, a film's efficiency would be 3.6%. With so indirect a gap a real film also absorbs with a phonon's help, as silicon does, and could be far more efficient.", "Spin–orbit coupling, which is left out, narrows the least direct gap by 0.37 eV, and may move the onsets by as much. The Abbe number would be lower, with the edge so near to blue light. A solar cell's efficiency could be far from this one."]}, "run_times": {"this_property": ["HSE06 single point with band energies (12 atoms, 36 k-points, bands at 7 k-points): 30 s on 16 vCPUs (Intel Xeon).", "r²SCAN+rVV10 single point with independent-particle optics (12 atoms, 48 k-points, 24-point k-mesh for the optics, 124 bands, k·p interpolation between the k-points): 2.4 min on 4 vCPUs (Intel Xeon).", "r²SCAN+rVV10 single point with independent-particle optics (12 atoms, 48 k-points, 1 k-point for the optics, 29 empty bands): 67 s on 4 vCPUs (Intel Xeon).", "Together these used 22 vCPU-minutes."]}}